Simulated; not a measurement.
{"formula": "MnRh3In2", "space_group": "Cmmm", "property": "magnetic ground state among collinear orders", "method": {"name": "r²SCAN", "program": "dft", "known_error": "On metals of V to Ni other than oxides and halides in our tests, it told rightly whether a magnet has a net moment or is an antiferromagnet in 82 of 96, made strong magnets' net moments 14% too large on average, and gave moments to 13 of 22 that have no magnetic order. Its competing phases and elements may have used any of our builds. Put on one zero, their energies agreed within 0.13 meV per atom in nine of ten, but about one magnetic run in fifty ended in another state."}, "notes": ["The moments are spins alone, and a site's is that within a sphere whose radius is about 0.4 of its atom's shortest bond.", "A label such as Rh1 counts that element's sites, in the structure's order.", "The polarisation is averaged over about 0.1 eV.", "Moments that are too large can reverse the polarisation's sign, as they do in iron.", "In our tests r²SCAN made most magnetic metals' net moments too large, a few by over half. A weak moment can be several times too large, and even a large one may not be real."], "caution": "Some of these results are doubtful; see the notes after them.", "values": {"magnetic_order": "ferromagnetic", "kind_of_order_is_decided_in_this_method": true, "net_moment_μB_per_formula_unit": 4.72, "magnetisation_T": 0.59, "site_moments_μB": {"Mn": 4.04, "Rh1": 0.2, "Rh2": 0.27}, "spin_polarisation_at_fermi_level_percent": 1, "list_of_orders": [{"order": "parallel spins", "energy_meV_per_magnetic_atom": 0}, {"order": "spins opposed in none of the Mn–Mn pairs at 3.13 Å, none at 4.50 Å and half at 6.29 Å", "energy_meV_per_magnetic_atom": 10.8}, {"order": "spins opposed in none of the Mn–Mn pairs at 3.13 Å, none at 4.50 Å and all at 6.29 Å", "energy_meV_per_magnetic_atom": 19.2}, {"order": "spins opposed in none of the Mn–Mn pairs at 3.13 Å, all at 4.50 Å and all at 6.29 Å", "energy_meV_per_magnetic_atom": 38}, {"order": "spins opposed in all of the Mn–Mn pairs at 3.13 Å, all at 4.50 Å and all at 6.29 Å", "energy_meV_per_magnetic_atom": 43}]}, "structure": {"cell": {"a": 4.461, "b": 13.386, "c": 6.294}, "sites": [["Mn", "4i", 0, 0.1682, 0], ["Rh", "4k", 0, 0, 0.2469], ["Rh", "8n", 0, 0.3313, 0.2425], ["In", "2b", 0.5, 0, 0], ["In", "2c", 0.5, 0, 0.5], ["In", "4j", 0, 0.1668, 0.5]], "relaxed_in": "r²SCAN", "starting_structure": "a calculated one from the Alexandria database"}, "ground_state": {"method": "r²SCAN", "program": "dft", "energy_above_hull_meV_per_atom": 14}, "notes_on_the_results": {"notes": ["By their coarse meshes of k-points, the list's energies can be several meV off.", "The crystal lies 14 meV per atom above another structure of this formula, one built by analogy with a form of TbRh₃In₂, in space group P-3m1.", "This is the lowest state found from 13 collinear starts. The list's distances and energies, per Mn, are from rougher runs with fewer k-points, on the structure relaxed from parallel spins. With the two compared states relaxed and with the full k-points, the best other state of short period (spins opposed in none of the pairs at 3.13 Å, none at 4.50 Å and all at 6.29 Å) lies 28 meV per Mn higher. An order that turns over less often, as with two layers up and two down, or unevenly, as with one spin in four, lies closer to parallel spins, at +14.3 meV per Mn with the full k-points, but isn't counted as the best other state. The list leaves out further states, from +38 up."]}}